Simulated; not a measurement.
{"formula": "MgZn2F6", "space_group": "P4_2/mnm", "property": "electric field gradients and quadrupole couplings", "method": {"name": "r²SCAN", "program": "dft", "known_error": "In our tests on 74 crystals, 83 quadrupole couplings of various elements lay typically 10% from the measured ones, and within 25% four times in five, though small ones can be far off."}, "notes": ["The gradients are for atoms at rest. Vzz is the tensor's principal value of largest size. A coupling is the size of eQVzz/h, for the isotope's tabulated quadrupole moment Q (Stone, IAEA, INDC(NDS)-0833, 2021). A site's number counts its element's sites in the structure's order.", "The remaining notes are on the crystal's structure and ground state.", "The gap of a halide in r²SCAN is typically 25 to 35% too narrow, by our tests."], "values": {"sites": {"Mg": {"Vzz_1e21_V_per_m2": 0.65, "asymmetry": 0.26, "isotope": "25Mg", "quadrupole_coupling_size_MHz": 3.13, "highest_NQR_line_MHz": 0.926}, "Zn": {"Vzz_1e21_V_per_m2": 2.15, "asymmetry": 0.0, "Vzz_axis": "at right angles to c", "isotope": "67Zn", "quadrupole_coupling_size_MHz": 6.33, "highest_NQR_line_MHz": 1.9}, "F1": {"Vzz_1e21_V_per_m2": -7.19, "asymmetry": 0.02}, "F2": {"Vzz_1e21_V_per_m2": -7.13, "asymmetry": 0.69}}}, "structure": {"cell": {"a": 4.677, "c": 9.3}, "sites": [["Mg", "2a", 0, 0, 0], ["Zn", "4e", 0, 0, 0.3336], ["F", "4f", 0.2996, 0.2996, 0], ["F", "8j", 0.3046, 0.3046, 0.3365]], "relaxed_in": "r²SCAN", "starting_structure": "a calculated one from the Alexandria database"}, "ground_state": {"method": "r²SCAN", "program": "dft", "energy_above_hull_meV_per_atom": 2, "magnetic_order": "none"}, "notes_on_the_results": {"notes": ["Among the atoms of Zn, Vzz lies along 2 different directions."]}, "run_times": {"this_property": ["r²SCAN single point with electric field gradients (18 atoms, 192 k-points): 11 s on 4 vCPUs (AMD EPYC)."]}}